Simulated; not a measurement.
{"material": "amorphous Si₆₉Al₂₀Zr₁₁ oxide", "nominal_atomic_percent": {"Al": 6.9, "O": 65.52, "Si": 23.79, "Zr": 3.79}, "how_its_cells_were_made": "The learned potential PET-MAD-S 1.6 cooled 6 melts of about 100 atoms (starting temperature 4100 to 4500 K) at 89 to 99 K/ps, with its pressure corrected to DFT's, to 45% of their starting temperature, and then to 300 K in a few ps. VASP, in r²SCAN+rVV10 without spin, then relaxed each glass's atoms and volume at 0 K. Springs kept the hot anions from pairing. So fast a quench leaves more disorder than a real glass has, and the composition may really crystallise or unmix.", "cell": "Number 4 of 6. One cell's values scatter about the glass's.", "atoms_in_the_cell": {"Al": 8, "O": 68, "Si": 24, "Zr": 4}, "structure": {"method": "A learned potential's quench, last relaxed in r²SCAN+rVV10 by our DFT code.", "cubic_cell_side_angstrom": 11.176, "positions_angstrom": {"Al": [[1.51, 8.49, 5.26], [7.62, 8.41, 0.37], [5.68, 1.05, 0.9], [10.64, 3.61, 3.53], [6.7, 9.85, 4.95], [4.55, 9.57, 2.58], [2.04, 11.17, 6.46], [4.46, 0.67, 4.73]], "O": [[8.07, 9.88, 1.2], [7.49, 1.29, 1.66], [8.73, 7.57, 10.61], [4.42, 3.72, 10.63], [4.47, 8.3, 1.17], [2.95, 5.85, 2.16], [9.94, 0.56, 0.68], [5.51, 11.12, 8.36], [10.94, 1.78, 9.52], [1.73, 8.02, 0.97], [5.22, 10.5, 0.99], [1.22, 10.27, 5.17], [1.32, 1.28, 2.16], [3.8, 9.43, 9.88], [6.28, 8.76, 10.44], [5.62, 8.85, 6.07], [4.11, 3.87, 6.4], [8.47, 2.66, 9.36], [10.16, 7.05, 8.48], [5.41, 10.58, 3.89], [3.18, 8.48, 5.93], [9.05, 0.42, 8.16], [10.16, 0.34, 5.82], [1.75, 11.0, 10.62], [3.8, 11.12, 6.23], [2.89, 3.39, 2.87], [2.48, 5.2, 4.72], [6.02, 1.46, 10.43], [1.2, 1.44, 6.76], [7.6, 6.02, 4.2], [9.7, 2.87, 2.25], [1.55, 7.84, 3.67], [2.57, 5.9, 7.25], [2.06, 2.6, 11.15], [2.42, 4.03, 9.0], [10.04, 2.62, 7.16], [11.12, 6.58, 10.88], [2.37, 10.25, 8.02], [6.62, 4.13, 5.69], [11.16, 2.25, 4.57], [1.16, 8.64, 9.69], [5.48, 5.92, 0.26], [2.86, 9.84, 2.58], [9.75, 4.58, 4.67], [2.96, 1.08, 4.03], [4.76, 8.01, 3.66], [0.45, 7.85, 6.42], [2.4, 6.47, 10.0], [7.59, 8.73, 4.05], [4.54, 5.7, 8.91], [9.54, 7.07, 3.42], [5.86, 2.51, 7.83], [0.3, 9.76, 2.42], [7.61, 10.8, 6.03], [4.25, 1.55, 1.77], [9.25, 6.81, 6.1], [3.72, 1.7, 9.18], [7.81, 3.67, 0.57], [4.66, 6.34, 5.73], [5.38, 5.09, 3.39], [0.64, 4.67, 2.89], [6.76, 4.6, 9.56], [9.37, 0.09, 3.17], [9.48, 9.24, 7.09], [5.5, 1.89, 5.26], [7.37, 3.48, 3.2], [9.31, 5.03, 9.99], [7.19, 7.36, 1.82]], "Si": [[5.32, 4.99, 10.15], [1.62, 8.81, 2.39], [2.2, 4.81, 3.15], [8.14, 2.87, 1.93], [4.94, 9.25, 11.11], [2.17, 9.88, 9.61], [8.11, 3.99, 10.18], [9.28, 6.06, 4.7], [6.68, 4.58, 4.14], [9.77, 6.58, 9.98], [10.17, 7.77, 7.05], [3.11, 2.98, 10.02], [9.03, 10.76, 6.77], [2.87, 1.82, 2.59], [5.53, 3.07, 6.33], [10.95, 1.79, 6.13], [8.78, 0.04, 1.66], [4.53, 7.86, 5.26], [9.64, 1.88, 8.59], [7.96, 7.47, 3.21], [5.34, 1.47, 8.98], [3.44, 5.28, 6.0], [1.29, 7.39, 10.74], [2.92, 5.55, 8.79]], "Zr": [[4.43, 9.79, 7.58], [4.79, 6.41, 2.01], [0.56, 1.26, 0.07], [0.15, 0.13, 3.59]]}}, "density": {"method": "The volume that VASP's r²SCAN+rVV10 gave after the learned potential's quench.", "known_error": "It was 4% from the measured density (root mean square) in 45 oxide glasses and dense films.", "g_per_cm3": 2.79}, "thermal_conductivity": {"method": "Calculated by the harmonic theory of Allen and Feldman, in r²SCAN+rVV10 without spin, by our plane-wave PAW DFT code. That relaxed the cell's atoms again at its volume, to 0.003 eV/Å, and found its force constants by perturbation theory, at 500 eV and Γ. They were interpolated to 4×4×4 wavevectors, with the long-ranged forces of the Born charges. A mode's diffusivity sums its couplings to the others by the heat flux, and we gave that sum's delta function a Gaussian's standard deviation of 1.4 meV, which is four spacings of the lower half of the modes. The modes have Bose–Einstein statistics, and the structure is frozen at every temperature. Anharmonicity, the long free paths of sound waves, any electrons' heat and a film's interfaces are left out.", "known_error": "It usually reads low, and it failed its check on films. For about 55 bulk oxide glasses at room temperature, it gave a median 0.8 of the measured value, and 0.65 to 1.1 for eight in ten. About a quarter of those were measured as diffusivities, which we multiplied by our own heat capacities. For 19 oxide and nitride films the median was 0.8 too, but that range was 0.5 to 1.6, and it predicted the changes between one laboratory's films no better than assuming none. In–Zn and In–Ga–Zn oxides read 0.45 to 0.75, and no oxide of Hf or Zr could be checked. Other temperatures are nearly unchecked, and the cold values can be much lower still, as Si₃N₄'s was at 100 K.", "at_300_k_w_per_m_k": 0.918, "along_x_y_and_z_at_300_k_w_per_m_k": [0.852, 0.921, 0.98], "by_temperature_w_per_m_k": {"100 K": 0.46, "150 K": 0.638, "200 K": 0.761, "250 K": 0.851, "300 K": 0.918, "400 K": 1.01, "500 K": 1.07, "600 K": 1.1}}, "dielectric_response": {"method": "Perturbation theory in r²SCAN+rVV10 by our DFT code, on a shifted 2×2×2 mesh, with the ions' part from the harmonic modes at Γ. One soft mode can dominate that part in a cell.", "known_error": "These weren't themselves checked against measurements. In 356 oxide cells both constants were a median 2% above those of a method in VASP, whose static constant erred by about 25% against measured oxides. That one was 1.6 to 1.8 times too high for five of nine films with much La or Zr, and only 0.4 to 0.6 of the four highest measured constants, those of Nb₂O₅, SrTa₂O₆, LaLuO₃ and a bismuth borate.", "electronic_dielectric_constant": 2.53, "static_dielectric_constant": 5.7, "mean_born_charges_e": {"Al": 2.73, "O": -1.74, "Si": 3.29, "Zr": 4.37}}, "run_times": ["r²SCAN+rVV10 relaxation, perturbation theory with a field and Allen–Feldman sums in our DFT code (104 atoms): 435 s on 16 vCPUs (AMD EPYC)."]}